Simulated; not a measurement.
{"formula": "CaZrIr4Si4", "space_group": "P4/mmm", "property": "Bader charges", "method": {"name": "r²SCAN, with Bader's analysis of the density", "program": "our DFT code", "known_error": "In our tests on over 100 crystals, our DFT code's and VASP's mean charges of an element differed by 0.01 e in the median, and by about 0.3 e at most, in perchlorates, where our DFT code's match a calculation with all the electrons."}, "notes": ["Sites are numbered by element in the order of the structure's list, and are given only where an element's atoms differ by 0.05 e or more.", "A Bader charge is not an oxidation state: in a salt it's usually smaller, and in an alloy it also counts how the atoms share the space.", "Our own script averages the atoms' charges, and gives any maximum of the density on a bond between two like atoms of a non-metal or metalloid to those atoms.", "Electrons between the atoms, as in an electride, count as an atom's unless the density has a maximum there.", "The values leave out spin–orbit coupling."], "values": {"mean_charges_e": {"Ca": 1.41, "Zr": 1.76, "Ir": -1.65, "Si": 0.86}, "charges_of_unlike_sites_e": {"Si1": 0.9, "Si2": 0.81}, "mean_basin_volumes_Å3": {"Ca": 12.3, "Zr": 14.3, "Ir": 21.6, "Si": 11.8}}, "structure": {"cell": {"a": 4.024, "c": 9.894}, "sites": [["Ca", "1a", 0, 0, 0], ["Zr", "1d", 0.5, 0.5, 0.5], ["Ir", "4i", 0, 0.5, 0.2558], ["Si", "2g", 0, 0, 0.3826], ["Si", "2h", 0.5, 0.5, 0.125]], "relaxed_in": "r²SCAN", "starting_structure": "a calculated one, made by putting other elements into a structure from the Materials Project or the Crystallography Open Database and relaxing it with the learned potential PET-OMat"}, "ground_state": {"method": "r²SCAN", "program": "our DFT code", "energy_above_hull_meV_per_atom": 7, "magnetic_order": "none"}, "run_times": {"this_property": ["Our DFT code, r²SCAN single point with Bader charges (10 atoms, 576 k-points): 51 s on 4 vCPUs (AMD EPYC)."]}}